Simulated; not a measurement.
{"formula": "Li4CaIn8", "space_group": "I4/mmm", "property": "orbital make-up of the electronic states", "method": {"name": "r²SCAN, with Löwdin's projections of the states", "program": "our DFT code", "known_error": "In our tests on 61 crystals, our DFT code and VASP agreed within 0.05 eV on a centre and 1 point on a share nine times in ten, but another choice of orbitals often changes a share by 10 to 60% of itself, and typically moves a centre by 0.1 eV, or by 0.3 for an early metal's d and 0.7 for a metal's p."}, "notes": ["Our DFT code projects the states on free atoms' orbitals, made orthogonal by Löwdin's method, and our own script averages over energy, so counts and shares are approximate.", "A shell's centre is the mean energy of the middle 80% of its filled states, over all its element's atoms, and its marks are the means around their 10% and 90% points. Its count includes its share of the bonds, so a formally empty shell has one too.", "Energies are from the Fermi level, and states are counted down to −17 eV. A shell may have gaps between its marks, so its centre is a mean and needn't be a level. Weight in a distant band can pull a mark far out, and the centre too.", "Densities of states are of both spins, and are converged to about 5%, except beside narrow peaks and in dips. Those at the Fermi level are averaged over about 0.1 eV, so beside a steep edge they take in its tail.", "The rest of the states lies in shells that aren't named, such as most elements' outer s, or in no orbital, as between the atoms. Most metals' empty p shells aren't projected on, so their neighbours' counts and shares take in part of that weight.", "The empty d shell of Ca is projected on for the shares, and not for the counts.", "The d shell of Ca is wide enough to take in part of the neighbours' states, so its weight at the Fermi level can be too high.", "These states are calculated without spin–orbit coupling, which would split In 5p."], "structure": {"cell": {"a": 9.802, "c": 5.986}, "sites": [["Li", "8f", 0.25, 0.25, 0.25], ["Ca", "2a", 0, 0, 0], ["In", "8i", 0.3397, 0, 0], ["In", "8j", 0.276, 0.5, 0]], "relaxed_in": "r²SCAN", "starting_structure": "a calculated one from the Alexandria database"}, "values": {"filled_shells": {"In 5s": {"electrons_per_atom": 1.2, "centre_eV": -5.36, "lower_mark_eV": -8.3, "upper_mark_eV": -1.6}, "In 5p": {"electrons_per_atom": 2.2, "centre_eV": -2.86, "lower_mark_eV": -6.9, "upper_mark_eV": -0.6}}, "states_at_the_fermi_level_per_eV_per_atom": 0.34, "mean_states_per_eV_per_atom_in_ranges_from_the_fermi_level": {"−1.5 to 0 eV": 0.33, "−0.3 to 0 eV": 0.31, "0 to 0.3 eV": 0.35, "0 to 1.5 eV": 0.35}, "shares_at_the_fermi_level_percent": {"In 5p": 65, "In 5s": 18, "Ca 3d": 8, "the rest": 8}, "states_at_the_fermi_level_per_eV_per_atom_of_its_element": {"Ca 3d": 0.37, "In 5s": 0.1, "In 5p": 0.35}}, "ground_state": {"method": "r²SCAN", "program": "our DFT code", "energy_above_hull_meV_per_atom": 42, "magnetic_order": "none"}, "notes_on_the_results": {"notes": ["Within 1.5 eV of the Fermi level the density of states, per eV and atom and averaged over about 0.1 eV, is highest (0.44) at +1.40 eV. Within 1.5 eV of the Fermi level it is lowest (0.29) at −0.70 eV."]}, "run_times": {"this_property": ["Our DFT code, r²SCAN single point with density of states, 2 runs (13 atoms, 7×7×7 k-mesh, 13×13×13 k-mesh for the density of states): 39 to 40 s each on 16 vCPUs (Intel Xeon).", "Of these, the runs added for the analysis of the shells (methods run: r²SCAN) used 11 vCPU-minutes.", "Of these, the runs added for the analysis of the Fermi level (methods run: r²SCAN) used 10 vCPU-minutes.", "A calculation may also rest on runs that weren't added for it."]}}